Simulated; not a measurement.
{"formula": "CeCuSn", "space_group": "P6_3/mmc", "property": "magnetic moments under pressure", "method": {"name": "r²SCAN, from cells of slightly less and more volume with the shape and atoms relaxed, at 0 K", "program": "dft", "known_error": "In our tests of r²SCAN on three strongly magnetic metals, the net moment's fall with pressure was within 12% of the measured one in two of them, but three times too small in YFe₂, and in 29 crystals whose d ln m/d ln V was 1 or more, another meta-GGA found no magnetic order in half, and typically differed by a factor of two in the rest."}, "notes": ["The values leave out spin–orbit coupling.", "The remaining notes are on the crystal's structure and ground state.", "A real form can lie above another if it is made at high pressure or temperature. DFT can also misrank two forms, as r²SCAN puts rutile above anatase, and hcp Co above bcc.", "r²SCAN leaves the 4f electron of trivalent Ce at the Fermi level, which can make an insulator a metal. A partly filled 4f shell has several states in r²SCAN, and a calculation can end in one that is up to 0.1 eV per atom above the lowest.", "r²SCAN can give a metal moments that are too large, or that the real one lacks, and can choose the wrong order."], "caution": "Some of these results are doubtful; see the notes after them.", "values": {"log_moment_slope_with_log_volume": 0.13, "hydrostatic_bulk_modulus_GPa": 66.3}, "structure": {"cell": {"a": 4.533, "c": 8.24}, "sites": [["Ce", "2a", 0, 0, 0], ["Cu", "2c", "1/3", "2/3", 0.25], ["Sn", "2d", "1/3", "2/3", 0.75]], "relaxed_in": "r²SCAN", "starting_structure": "a calculated one from the Materials Project"}, "ground_state": {"method": "r²SCAN", "program": "dft", "energy_above_hull_meV_per_atom": 9, "magnetic_order": "ferromagnetic", "kind_of_order_is_decided_in_this_method": false}, "notes_on_the_results": {"notes": ["With 2% less and more volume (steps of 0.02 in ln V), and the shape and atoms relaxed, in the same magnetic order, the pressure changes by +1.37 and −1.28 GPa, which is a bulk modulus of 66.3 GPa. Each 1% of volume changes a by 0.22% and c by 0.56%.", "The integral of the spin density's size, which is 0.38 μB per atom, changes by −0.25% when squeezed and by +0.26% when stretched, so d ln m/d ln V is 0.13. The net moment changes by −0.001 and −0.001 μB per formula unit.", "Its elastic constants didn't settle whether the structure is mechanically stable, and these results are for it with its symmetry kept.", "The remaining notes are on the crystal's structure and ground state.", "The crystal lies 9 meV per atom above another structure of this formula, one from OQMD in space group F-43m.", "The magnetic order is undecided, since the lowest states are too close to rank with confidence."]}, "run_times": {"this_property": ["r²SCAN relaxation in a fixed cell, 5 runs (6 atoms, 726 k-points, spin-polarised, 1 step): 39 to 62 s each on 16 vCPUs (AMD EPYC), summing to 4.1 min."]}}